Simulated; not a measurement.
{"formula": "KTlCO3", "space_group": "C2/c", "property": "refractive index and optical absorption", "method": {"name": "r²SCAN by independent particles, moved to HSE06's gap, without excitons, local fields, phonons or spin–orbit coupling", "program": "dft", "known_error": "In our tests on 54 crystals with direct gaps over 1.2 eV, it missed the refractive index measured below the gap by 3% on average, while Abbe numbers were about a quarter too high, and absorption near the edge was often only half the measured."}, "notes": ["Local fields, which are strong in a molecule or a molecular ion, would lower the index most along its bonds, and can halve the birefringence, though they hardly changed a carbonate's. If p, d or f levels of Tl form a band edge, spin–orbit coupling mixes them, which can brighten a weak or forbidden transition, though not one that parity forbids, and can shrink the spread between polarisations.", "The onsets share the error of HSE06's gap. In our tests on 56 compounds of Tl, Pb or Bi, HSE06 without spin–orbit coupling missed the measured gap by 0.5 eV on average, and was usually too wide.", "Coordinates of k are in the reciprocal axes of the conventional cell.", "The remaining notes are on the crystal's structure and ground state.", "The gap in r²SCAN is typically 20 to 30% too narrow, by our tests.", "With spin–orbit coupling a gap in r²SCAN is usually too narrow, so it needn't be nearer the real one than the gap without."], "caution": "Some of these results are doubtful; see the notes after them.", "values": {"refractive_index_at_long_wavelengths": 1.81, "electronic_permittivity": 3.28, "refractive_index_at_589_nm": 1.85, "refractive_index_at_589_nm_by_polarisation": {"at 28° from c": 1.74, "at 20° from a": 1.89, "along b": 1.92}, "birefringence_at_long_wavelengths": 0.166, "birefringence_at_589_nm": 0.18, "abbe_number": 29, "onset_of_direct_absorption_at_1_per_μm_eV": 4.69, "onset_above_band_gap_eV": 0.16, "onset_of_direct_absorption_at_10_per_μm_eV": 4.85, "direct_absorption_at_589_nm_per_μm": 0, "efficiency_of_an_ideal_solar_cell_0.5_μm_thick_by_direct_absorption_percent": 0.0}, "structure": {"cell": {"a": 5.891, "b": 9.88, "c": 6.793, "beta": 98.39}, "sites": [["K", "4a", 0, 0, 0], ["Tl", "4e", 0, 0.3368, 0.25], ["C", "4e", 0, 0.6583, 0.25], ["O", "4e", 0, 0.7883, 0.25], ["O", "8f", 0.1693, 0.4079, 0.6941]], "relaxed_in": "r²SCAN", "starting_structure": "a calculated one, made by putting other elements into a structure from the Materials Project or the Crystallography Open Database and relaxing it with the learned potential PET-OMat"}, "ground_state": {"method": "r²SCAN", "program": "dft", "energy_above_hull_meV_per_atom": 10, "magnetic_order": "none"}, "notes_on_the_results": {"notes": ["Every transition is moved up by 0.92 eV, which makes the least direct gap 4.66 eV, as in HSE06. The band gap in HSE06 is 4.53 eV, and without phonons nothing is absorbed between the two.", "The transition across r²SCAN's least direct gap, at the zone-boundary point k = (0.5, 0.5, −0.5), is weak: its Kane energy 2|p|²/m is 0.48 eV, as a mean over polarisations. The first transition at that point whose mean Kane energy is 1 eV or more lies 0.14 eV higher.", "Some polarisation reaches 1 per μm at 4.66 eV, and at 5.17 eV all of them do, a spread of 0.50 eV. The first polarisation lies along b and the last at 48° from c, 90° apart.", "Up to 12 eV, the mean ε₂, smoothed by 0.1 eV, has peaks of 5.1 at 7.2 eV, 4.5 at 9.0 eV and 1.7 at 10.7 eV.", "Spin–orbit coupling, which is left out, narrows the least direct gap by 0.19 eV, and may move the onsets by as much."]}, "run_times": {"this_property": ["HSE06 single point with band energies (12 atoms, 30 k-points, bands at 6 k-points): 14 s on 16 vCPUs (Intel Xeon).", "r²SCAN single point with independent-particle optics (12 atoms, 84 k-points, 42-point k-mesh for the optics, 85 bands, k·p interpolation between the k-points): 56 s on 4 vCPUs (Intel Xeon).", "r²SCAN single point with independent-particle optics (12 atoms, 84 k-points, 1 k-point for the optics, 23 empty bands): 9 s on 4 vCPUs (AMD EPYC).", "Together these used 8.1 vCPU-minutes."]}}